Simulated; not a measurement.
{"formula": "Ag3TaTe4", "space_group": "P-43m", "property": "piezoelectric response", "method": {"name": "r²SCAN+rVV10, from the Berry phases and stresses of strained cells, the Born charges and the vibrations at Γ, at 0 K, with the response to a field in r²SCAN", "program": "dft", "known_error": "In our tests of r²SCAN on three crystals like wurtzite, d₃₃ was 2 to 20% from the measured one, and a soft crystal's coefficients, or those whose electrons' and atoms' parts largely cancel, can be much further off."}, "notes": ["The coefficients are the independent ones of one domain, in Voigt's notation, with x along a and y in the plane of a and b. e is for a held strain, and d for a free crystal. Both change sign in the inverted crystal.", "The values leave out spin–orbit coupling.", "The remaining notes are on the crystal's structure and ground state.", "r²SCAN+rVV10 puts Cu's and Ag's filled d levels too high, so such a compound's gap is typically 0.6 to 1.1 eV too narrow, and can close.", "With spin–orbit coupling a gap in r²SCAN+rVV10 is usually too narrow, so it needn't be nearer the real one than the gap without."], "caution": "Some of these results are doubtful; see the notes after them.", "structure": {"cell": {"a": 6.352}, "sites": [["Ag", "3c", 0, 0.5, 0.5], ["Ta", "1b", 0.5, 0.5, 0.5], ["Te", "4e", 0.2548, 0.2548, 0.2548]], "relaxed_in": "r²SCAN+rVV10", "starting_structure": "a calculated one, made by putting other elements into a structure from the Materials Project or the Crystallography Open Database and relaxing it with the learned potential PET-OMat"}, "values": {"largest_longitudinal_e_C_per_m2": 0.12, "largest_longitudinal_d_pC_per_N": 7.5, "largest_shear_d_pC_per_N": 13.0, "size_of_hydrostatic_d_pC_per_N": 0.0, "largest_longitudinal_g_mV_m_per_N": 114, "largest_thickness_coupling_k2_percent": 0.7, "largest_shear_thickness_coupling_k2_percent": 2.1, "largest_clamped_film_e31f_C_per_m2": 0.15, "largest_harvesting_figure_GPa": 0.34, "e_C_per_m2": {"e14": -0.11}, "d_pC_per_N": {"d14": -13.0}, "elastic_constants_GPa": {"C11": 42.4, "C12": 12.6, "C44": 8.2}}, "ground_state": {"method": "r²SCAN+rVV10", "program": "dft", "energy_above_hull_meV_per_atom": 0, "magnetic_order": "none"}, "notes_on_the_results": {"notes": ["Those differ slightly, which adds to the error of any difference between the runs, and can by itself fail a check.", "The longitudinal e is largest in size along [111], at −0.12 C/m². Of that, +0.10 comes from the electrons with the atoms held, and −0.22 from the atoms' shifts, to which the vibration at 76 cm⁻¹ (49% Te, 38% Ag and 13% Ta, by kinetic energy) gives −0.15.", "A plate's most nearly longitudinal thickness vibration has a coupling k² of up to 0.7%, with the plate's normal along [111]. Along it, the static permittivity with the cell held is 7.2, and the stiffness against stretching is 33 GPa. A shear thickness vibration's k² is up to 2.1%, with the normal along [110]. Its motion is along (x, y, z) = (0.00, 0.00, 1.00), with an e of 0.11 C/m² in size and a stiffness at zero field of 8.2 GPa. The static permittivity along that normal is 7.2.", "In a film that its substrate holds in the plane, the transverse coefficient e₃₁,f, which is the charge on its faces for a stretch in the plane, is up to 0.15 C/m² in size, with the film's normal along (x, y, z) = (0.41, 0.41, 0.82). With that normal, e₃₁,f is +0.15 C/m² for a stretch along (x, y, z) = (0.71, −0.71, 0.00), against +0.05 for one across that. Of the +0.15, −0.12 comes from the electrons with the atoms held, and +0.27 from the atoms' shifts, to which the vibration at 76 cm⁻¹ (49% Te, 38% Ag and 13% Ta, by kinetic energy) gives +0.18. The harvesting figure e₃₁,f²/ε is up to 0.34 GPa, with the normal along (x, y, z) = (0.41, 0.41, 0.81), where the film's relative permittivity is 7.3.", "In size, the largest longitudinal d is 7.5 pC/N, along [111]. The largest voltage coefficient g of a plate with electrodes on its faces, which is d over the free crystal's permittivity, both along its normal, is 114 mV m/N, along [111]. The largest shear coefficient of any cut is 13.0 pC/N in size, with the field along [001], and the shear in the plane normal to the field. The crystal isn't polar, so an equal pressure on all sides gives no polarisation.", "The remaining notes are on the crystal's structure and ground state.", "The crystal's relaxation began in space group Cmm2 with 8 atoms in the primitive cell, and ended within 0.03 Å of the higher symmetry of space group P-43m."]}, "run_times": {"this_property": ["r²SCAN+rVV10 finite-difference Γ-point phonons with their ground state (8 atoms, 54 k-points): 6.3 min on 16 vCPUs (Intel Xeon).", "r²SCAN DFPT permittivity and Born charges with their ground state (8 atoms, 54 k-points, 288-point k-mesh for the field's response in a reduced basis): 3.7 min on 16 vCPUs (AMD EPYC).", "r²SCAN+rVV10 single point with Berry-phase polarisation (8 atoms, 6×6×6 k-mesh): 60 s on 4 vCPUs (AMD EPYC).", "r²SCAN+rVV10 single point with Berry-phase polarisation, 2 runs (8 atoms, 6×6×6 k-mesh): 51 to 61 s each on 16 vCPUs (Intel Xeon).", "r²SCAN+rVV10 single point with Berry-phase polarisation, 4 runs (8 atoms, 6×6×6 k-mesh): 11 to 21 s each on 16 vCPUs (Intel Xeon), summing to 68 s.", "Together these used 3.5 vCPU-hours."]}}